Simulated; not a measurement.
{"property": "XPS core-level shifts at a defect", "host": "monoclinic ZrO₂", "formula": "ZrO2", "space_group": "P2_1/c", "defect": "Cl on a site of O next to a vacancy of Zr", "symbol": "Cl_O–v_Zr(-3)", "charge": -3, "series": ["Core-level shifts of Cl in monoclinic ZrO₂", "Core-level shifts of the host's atoms around a guest on a site of O next to a vacancy of Zr in monoclinic ZrO₂"], "method": "Every value is calculated by DFT, and not measured, in the plane-wave PAW program VASP 6.6.1. The cell has 144 sites, on a lattice from r²SCAN in our DFT code, with one mean-value k-point, a cutoff of 410 eV and the PAW files Cl_GW, O and Zr_sv. The start is the lowest state of this charge in an earlier search of many sites, shapes and spins, in r²SCAN and HSE06. Its relaxation is in the meta-GGA r²SCAN, as a closed shell. That state's bonds, charges and core levels are used to choose at most three atoms, within 5.5 Å of the defect. On that structure, r²SCAN, the screened hybrid HSE06 and the GGA PBEsol give each one's binding energy as the difference of two total energies (ΔSCF), without and with a whole core hole. Its electron leaves the cell, the valence electrons relax, and the atoms and the other core electrons are held. The hole has no spin, and there is no spin–orbit coupling. Such an energy holds a constant of the PAW file, so only its shift is given, from a reference in the same supercell. Our own code aligns each cell with the perfect one by its far atoms' core levels, and takes out the potential of a charged defect's images, as Kumagai and Oba's point charges (Phys. Rev. B 89, 195205) in the crystal's calculated static permittivity. Bader charges are from critic2, with the smooth valence density summed in the whole density's basins, so they can differ from all-electron ones. The warm-ups start from neutral atoms' density, which in a charged cell draws a harmless warning from VASP's mixer (BRMIX).", "definitions": "A positive shift is to a higher binding energy. It's that between two peaks of one sample, with one Fermi level, in the limit of few defects. A defect that moves the Fermi level also moves all the peaks together, which isn't counted. A charged defect's own potential is counted, with no screening by free carriers or by a nearby defect of the other sign. The initial-state part is from the Kohn–Sham core level in the ground state, and the screening part is the rest, which is negative where the electrons screen the hole better than at the reference. The final state is the one that an SCF with a closed shell reached, and there are no satellites, widths or intensities. Few atoms lie beside a dilute defect, so a shift doesn't show that its peak could be seen. A small v is a vacancy.", "lab_check": "This method missed its lab check, whose mark was a mean miss of 25%. On 36 shifts of a host's atom with one or two known bonds changed, r²SCAN's mean miss was 0.63 eV, or 56% of the measured shifts' mean size (59% in HSE06 and 52% in PBEsol). Of the 34 that were measured at 0.3 eV or more, it gave 33 the right sign and 1 almost no shift, but it gave the smaller shift of Si–H in silicon the wrong sign. All are lines of O, C, Si, Ge or As, so no metal's line was checked, and none was measured at a lone defect in a bulk crystal. They are of the same bond at a surface, at an interface or in a film, where its strain, screening and charge differ. Our shift was too large in 13 of the 14 where our defect was charged (mostly O–H), and too small in 15 of the 22 where it was neutral. On 6 shifts between two forms of a guest, mostly in heavily doped or implanted samples, r²SCAN's mean miss was 2.55 eV (89%), with every sign right. Most of that miss is from two shifts in SiO₂ between forms of opposite charge, which it made about 2.5 times too large.", "known_error": "In our tests in r²SCAN, a cell about twice as large moved 35 shifts at 16 charged defects by a mean 0.02 eV (1.5% of their mean size) and at most 0.08, and 12 shifts at 6 neutral ones by a mean 0.04 eV (6%) and at most 0.15, at a deep defect in silicon. A cutoff of 600 eV with harder PAW files for the light elements moved 20 shifts by a mean 0.01 eV (0.7%). Like atoms' core levels in the perfect cells differ by up to 0.04 eV, and mostly by under 0.01, so a shift of under 0.1 eV means little. Searching 61 defects again, with three times the random moves, found a lower state at 7 of their 183 stable charges (4%).", "lines": [{"line": "Cl 2p", "atom": "Cl1", "which": "the defect's own Cl", "neighbours_in_r²SCAN": "2 Zr at 2.50 to 2.59 Å and 9 O at 2.74 to 3.15 Å", "Bader_charge_in_r²SCAN_e": -0.67, "against": "the line of Cl_O(+1) in the same crystal", "shift_eV": {"r²SCAN": -1.72, "HSE06": -1.81, "PBEsol": -1.66}, "agreement_between_methods": "The three methods agree on the sign. They span 0.15 eV, or 9% of their mean size.", "parts_in_r²SCAN_eV": {"initial_state": -1.68, "screening": -0.04}, "alignment_and_images_included_in_r²SCAN_eV": -0.81, "reference_sites_in_r²SCAN": [{"neighbours": "5 Zr at 2.43 to 3.29 Å and 9 O at 2.64 to 3.04 Å", "Bader_charge_e": -0.68}]}, {"line": "Zr 3d", "atom": "Zr8", "which": "the Zr whose bonds the defect changes most, or one of several such, which is on or near a site of its own, 2.6 Å from the nearest part of the defect", "neighbours_in_r²SCAN": "6 O at 2.06 to 2.26 Å and 1 Cl at 2.59 Å", "Bader_charge_in_r²SCAN_e": 2.61, "against": "the line of Zr in the perfect crystal", "shift_eV": {"r²SCAN": -0.47, "HSE06": -0.47, "PBEsol": -0.47}, "agreement_between_methods": "The three methods agree on the sign. They span 0.00 eV, or 0% of their mean size.", "parts_in_r²SCAN_eV": {"initial_state": -0.39, "screening": -0.08}, "alignment_and_images_included_in_r²SCAN_eV": -0.57, "reference_sites_in_r²SCAN": [{"neighbours": "7 O at 2.05 to 2.27 Å", "Bader_charge_e": 2.66}]}, {"line": "O 1s", "atom": "O2", "which": "the O whose bonds the defect changes most, or one of several such, which is on or near a site of its own, 2.2 Å from the nearest part of the defect", "neighbours_in_r²SCAN": "2 Zr at 1.92 to 2.00 Å", "Bader_charge_in_r²SCAN_e": -1.2, "against": "the line of O on the same kind of site in the perfect crystal", "shift_eV": {"r²SCAN": -1.31, "HSE06": -1.37, "PBEsol": -1.26}, "shift_from_the_mean_line_of_all_its_sites_eV": {"r²SCAN": -1.53, "HSE06": -1.62, "PBEsol": -1.48}, "agreement_between_methods": "The three methods agree on the sign. They span 0.11 eV, or 8% of their mean size.", "parts_in_r²SCAN_eV": {"initial_state": -1.19, "screening": -0.12}, "alignment_and_images_included_in_r²SCAN_eV": -0.58, "reference_sites_in_r²SCAN": [{"share": 0.5, "neighbours": "4 Zr at 2.15 to 2.27 Å", "Bader_charge_e": -1.36, "shift_from_the_mean_eV": 0.22}, {"is_this_atom's": true, "share": 0.5, "neighbours": "3 Zr at 2.05 to 2.16 Å", "Bader_charge_e": -1.3, "shift_from_the_mean_eV": -0.22}]}], "structure_in_r²SCAN": {"shape": "One Cl lies 0.50 Å from a 3-fold site of O, with 2 Zr at 2.50 to 2.59 Å and 9 O at 2.74 to 3.15 Å. A 7-fold site of Zr is empty, 1.65 Å from the Cl. The site of O that holds Cl is of kind 2 of 2, which has 3 Zr at 2.05 to 2.16 Å in the perfect crystal.", "largest_force_eV_per_Å": 0.02, "nearest_and_most_shifted_atoms": {"columns": "atom, x, y and z (Å from the defect's middle), Bader charge (e), and initial-state shift (eV; Cl 2p, O 1s and Zr 3d) from its own site in the perfect crystal, or for one of the defect's own atoms from its reference", "rows": ["Cl1 -0.469 -0.661 0.163 -0.67 -1.68", "O2 -1.355 1.885 -0.569 -1.20 -1.19", "O3 1.221 2.244 1.398 -1.28 -1.10", "O4 1.700 2.356 -1.451 -1.27 -0.98", "O5 2.254 -0.586 -1.315 -1.30 -1.17", "Zr6 -2.565 -2.017 0.232 +2.59 -0.29", "O7 -0.176 0.146 -2.599 -1.24 -1.07", "Zr8 0.117 -1.513 2.534 +2.61 -0.39", "O9 1.785 -0.552 1.710 -1.29 -1.04", "O10 -3.128 -0.488 -1.171 -1.36 -0.38", "O11 -1.679 -2.569 2.114 -1.32 -0.34", "O12 -1.319 -3.513 -0.430 -1.31 -0.33", "O13 1.114 -3.096 1.270 -1.36 -0.46", "O14 -1.142 -0.017 3.177 -1.31 -0.37", "Zr15 -1.857 1.124 -2.344 +2.63 -0.82", "Zr16 2.634 -1.865 0.241 +2.66 -0.57", "Zr17 -2.433 3.250 0.243 +2.60 -0.88"]}, "references": {"Cl_O(+1)": "One Cl lies 0.68 Å from a 3-fold site of O, with 3 Zr at 2.43 to 2.63 Å and 9 O at 2.64 to 3.04 Å. The site of O that holds Cl is of kind 2 of 2, which has 3 Zr at 2.05 to 2.16 Å in the perfect crystal."}, "primitive_cell_Å": ["5.1534 0.0000 -0.0098", "0.0000 5.2249 0.0000", "-0.8617 0.0000 5.2606"], "supercell_matrix": [[-1, -2, -1], [1, -2, 1], [-2, 1, 1]], "nearest_image_Å": 12.5}, "run_times": ["r²SCAN relaxation in VASP, with core levels and a triplet's single point, 2 runs (143 to 144 atoms): 2,804 to 5,179 s each on 16 vCPUs (AMD EPYC).", "r²SCAN relaxation of the perfect cell in VASP, with core levels and Bader charges (144 atoms): 405 s on 16 vCPUs (AMD EPYC).", "r²SCAN single point in VASP, and its Bader charges in critic2, 3 runs (143 to 144 atoms): 312 to 353 s each on 16 vCPUs (AMD EPYC).", "r²SCAN single points without a core hole and with each, in VASP, from a semilocal warm-up, 4 runs (143 to 144 atoms): 319 to 598 s each on 16 vCPUs (AMD EPYC, Intel Xeon).", "HSE06 single point without a core hole, in VASP, from a semilocal warm-up, 3 runs (143 to 144 atoms): 642 to 1,650 s each on 16 vCPUs (AMD EPYC, Intel Xeon).", "HSE06 single point with a core hole, in VASP, from a semilocal warm-up, 7 runs (143 to 144 atoms): 892 to 1,559 s each on 16 vCPUs (AMD EPYC, Intel Xeon).", "PBEsol single points without a core hole and with each, in VASP, from a semilocal warm-up, 4 runs (143 to 144 atoms): 167 to 523 s each on 16 vCPUs (AMD EPYC).", "PBEsol single point without a core hole, in VASP, from a semilocal warm-up (144 atoms): 140 s on 16 vCPUs (AMD EPYC)."]}